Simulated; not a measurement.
{"subject": "A step of wet etching: the Si–F bond of Si(SiH₃)₃–F, attacked in water by water, helped by NH₃, with 3 further water molecules", "context": "The cluster is a free molecule that stands for one site of silicon after a halogen's etch, with no lattice to hold it. The etchant is met in ammonia and the SC-1 clean. Clusters and etchants are crossed systematically, so this needn't be a workable etch, and one step's rate isn't a film's etch rate.", "cluster_smiles": "[SiH3][Si:1]([SiH3])([SiH3])[F:2]", "etchant_smiles": "[OH2:3].N", "numbered_atoms": "1 is the centre, 2 leaves it, and 3 or an atom like it attacks. Protons on N, O, S and halogens are free to move, so the names are of the starting forms.", "total_charge": 0, "method": {"search": "A learned potential (OrbMol-v2), with a correction for the solvent that we fitted to DFT, searched at random for the complexes, intermediates and saddles, with protons passing directly or by way of the other molecules. It kept only paths on which the named etchant breaks the named bond, though a water may bind the centre too, and which leave the cluster's other bonds whole. So an attack by another of the molecules, on another bond or on a capping group may be faster. Most of that search ran on a quicker network that we taught to copy the potential, which then refined the lowest. All structures are closed shells, so no path by way of radicals, or of the solid's own electrons and holes, was searched.", "structures_and_vibrations": "B3LYP-D4 in PySCF, in a C-PCM continuum of water with SMD's radii (but at least 2 Å for metals), then converged the lowest candidates, followed each saddle downhill to both its ends by relaxations in short steps, and gave the vibrations, by differences of its forces. Its basis is def2-SVP on H to F, and def2-TZVP on heavier atoms without the main groups' f functions, with diffuse functions on N, chalcogens and halogens. Every structure, vibration and energy here is from DFT or beyond. ", "energies": "Final energies are single points by PySCF, in the def2-TZVPD basis with density fitting, in SMD's continuum of water at 25 °C, with SMD18's radii for Br and I and at least 2 Å for each metal. Elements past Kr have def2's scalar-relativistic core potentials, and there is no other relativity, no spin–orbit coupling and no counterpoise correction. The second continuum is C-PCM, with 1.2 times the van der Waals radii (1.32 Å for H, and at least 2.4 Å for metals) and no surface tensions. The values in a vacuum are on the same structures. There most ions with two or more negative charges don't bind their last electrons, which only the basis holds in. CCSD(T) is a composite estimate of its basis limit in a vacuum, with ωB97M-V's solvation energy added: Hartree–Fock in quadruple zeta, MP2's correlation extrapolated from triple and quadruple zeta (both by PySCF), and Psi4's DLPNO-CCSD(T) less its local MP2 in triple zeta, with its normal cut-offs, but for a tight one on pairs and looser ones on triples. The bases are jun-cc-pV(n+d)Z for H, B to F and Al to Cl, cc-pwCVnZ for the d block, and aug-cc-pwCVnZ less its highest diffuse shell for the heavier p block, with core potentials from Cu on. The d block's outer cores and the heavier p block's d shells are correlated, and other cores are frozen. On 14 small reactions of ours, the local approximation was 0.014 eV (0.6% of their mean size) from canonical CCSD(T) on average, and at most 0.04 eV (3%), and bound every complex a little too weakly.", "charges_and_bond_orders": "Charges, Wiberg's bond orders (both in intrinsic atomic orbitals) and frontier levels are ωB97M-V's in SMD. Atoms are numbered by their lines in that point's own structure, and angles are in degrees.", "free_energies": "A free energy adds to each method's energy the zero-point and thermal terms of a rigid rotor and harmonic oscillator, with Grimme's free-rotor entropy for soft modes, at 1 mol/L. Each state is the lowest arrangement that was found for it, with no symmetry number or entropy of conformers, so values are for one bond. Changes of conformer and of hydrogen bonds, the moves of protons away from an intermediate's centre or within the reactants' and products' complexes, and a metal's uptake of water are all taken to be fast.", "barriers_and_rates": "The barrier is the largest rise in free energy along the path, from the separate reactants, their complex, or any intermediate that is reached before that rise's top. B3LYP-D4, with estimated thermal terms, judges which minima off the path are so reached. But where such a minimum seemed deep enough to raise the barrier, and its way in lay within about 30 kJ/mol of that top, ωB97M-V at 25 °C settles it for all methods. Every method's barrier is along the path that is lowest by ωB97M-V, which needn't be its own lowest. Rates are Eyring's, with no tunnelling or recrossing. The continuum is that of pure water at 25 °C at every temperature, which is a rough stand-in for a hot or concentrated bath, and its own entropy is counted in the energy. Bringing molecules together costs a gas's entropy here, so a barrier from the separate reactants probably grows too fast with temperature, by roughly 15 kJ/mol in 100 K, and these rates give no reliable activation energy."}, "known_errors": "These calculations missed their check against measurements, in every method. On 31 measured rates of molecules in water, ωB97M-V's barriers are 13 kJ/mol (17%) off on average, which is over a hundredfold in rate. It orders 49 of 53 clearly different pairs of molecules' rates rightly, but its differences are about as far off as the measured ones are large. Against 19 etch rates of Si, Ge and their compounds, each taken as one site's barrier, it's 27 kJ/mol (30%) off, and orders only 16 of 21 clear pairs rightly, so it doesn't predict selectivities. Its 22 activation energies are 30 kJ/mol (51%) too low on average. No molecule tested an oxidation, fluoride's attack on Si, or any bond of Si or Ge but Si–O, and nothing tested HfO₂, ZrO₂, a low-k film or any III–V compound but AlN. Water's own path also runs in such a bath, so a barrier above water's doesn't mean that this etchant slows the step. In our own tests, three new searches in place of the one, with an earlier and less thorough way of following them up, moved 102 barriers by 4 kJ/mol (6%) on average, 13 of them by over 10, and by at most 26. Converging and vibrating the structures again in a triple-zeta basis on every atom moved 21 smaller cases' barriers by 1.2 kJ/mol (1.4%) on average, and by at most 4. The forces leave out the grid's response. Adding it, on a finer grid, moved 34 structures' free energies by 0.3 kJ/mol on average (0.4% of a typical barrier), and by at most 3.", "separate_reactants": {"about": "The zero of every level is the cluster alone at 1 mol/L, and the etchant together with its waters at 1 mol/L, each in the continuum.", "cluster": {"centre": "Si2", "centre's_charge": 0.55, "centre's_neighbours": [{"atoms": "Si2–F1", "group": "F, which leaves", "length_ang": 1.655, "bond_order": 0.59, "charge": -0.59, "hydrogen_bonds_accepted": 0}, {"atoms": "Si2–Si3", "group": "SiH₃", "length_ang": 2.353, "bond_order": 0.97, "charge": 0.38, "angle_from_the_leaving_atom": 108}, {"atoms": "Si2–Si4", "group": "SiH₃", "length_ang": 2.353, "bond_order": 0.97, "charge": 0.38, "angle_from_the_leaving_atom": 108}, {"atoms": "Si2–Si5", "group": "SiH₃", "length_ang": 2.353, "bond_order": 0.97, "charge": 0.38, "angle_from_the_leaving_atom": 108}], "highest_filled_eV": -9.659, "lowest_empty_eV": 0.557}, "etchant_with_its_waters": {"molecules": "NH₃ + 4 H₂O", "highest_filled_eV": -10.638, "imaginary_modes_counted_as_real_per_cm": ["34i"]}}, "mechanism": "associative: the centre takes a new group, and the bond breaks afterwards", "lowest_path_found": [{"point": "the reactants' complex", "molecules": "Si₄H₉F + NH₃ + 4 H₂O", "free_energy_at_25_C_kJ_per_mol": {"ωB97M-V": 17.9, "PBE0-D3(BJ)": 22.1, "r²SCAN-D4": 20.0, "LC-ωPBE-D3(BJ)": 19.1, "ωB97M-V in C-PCM": 21.7}, "energy_without_thermal_terms_by_ωB97M-V_kJ_per_mol": -43.3, "centre": "Si2", "centre's_charge": 0.54, "centre's_neighbours": [{"atoms": "Si2–F5", "group": "F, which leaves", "length_ang": 1.682, "bond_order": 0.54, "charge": -0.62, "hydrogen_bonds_accepted": 0}, {"atoms": "Si2–Si1", "group": "SiH₃", "length_ang": 2.354, "bond_order": 0.97, "charge": 0.38, "angle_from_the_leaving_atom": 103}, {"atoms": "Si2–Si3", "group": "SiH₃", "length_ang": 2.349, "bond_order": 0.97, "charge": 0.39, "angle_from_the_leaving_atom": 103}, {"atoms": "Si2–Si4", "group": "SiH₃", "length_ang": 2.351, "bond_order": 0.97, "charge": 0.39, "angle_from_the_leaving_atom": 103}], "imaginary_modes_counted_as_real_per_cm": ["34i"]}, {"point": "saddle 1", "what": "Between the two ends of its descents, Si2–O8 forms and H25 moves from O8 to N7.", "unstable_mode_per_cm": "842i", "that_mode_mostly_changes": ["N7–H25", "O8–H25"], "free_energy_at_25_C_kJ_per_mol": {"ωB97M-V": 25.8, "PBE0-D3(BJ)": 24.8, "r²SCAN-D4": 20.5, "LC-ωPBE-D3(BJ)": 22.4, "ωB97M-V in C-PCM": 31.3}, "energy_without_thermal_terms_by_ωB97M-V_kJ_per_mol": -30.9, "centre": "Si2", "centre's_charge": 0.56, "centre's_neighbours": [{"atoms": "Si2–F5", "group": "F, which leaves", "length_ang": 1.749, "bond_order": 0.44, "charge": -0.67, "hydrogen_bonds_accepted": 0}, {"atoms": "Si2–Si1", "group": "SiH₃", "length_ang": 2.351, "bond_order": 0.96, "charge": 0.37, "angle_from_the_leaving_atom": 96}, {"atoms": "Si2–Si3", "group": "SiH₃", "length_ang": 2.35, "bond_order": 0.96, "charge": 0.37, "angle_from_the_leaving_atom": 95}, {"atoms": "Si2–Si4", "group": "SiH₃", "length_ang": 2.347, "bond_order": 0.96, "charge": 0.37, "angle_from_the_leaving_atom": 96}, {"atoms": "Si2–O8", "group": "OH₂", "length_ang": 2.106, "bond_order": 0.3, "charge": -0.8, "hydrogen_bonds_accepted": 1, "angle_from_the_leaving_atom": 179}], "other_changing_bonds": [{"atoms": "N7–H25", "length_ang": 1.301, "bond_order": 0.43}, {"atoms": "O8–H25", "length_ang": 1.205, "bond_order": 0.43}]}, {"point": "intermediate 1", "what": "an adduct", "molecules": "Si₄H₁₀OF⁻ + NH₄⁺ + 3 H₂O", "free_energy_at_25_C_kJ_per_mol": {"ωB97M-V": 19.3, "PBE0-D3(BJ)": 24.3, "r²SCAN-D4": 20.4, "LC-ωPBE-D3(BJ)": 17.2, "ωB97M-V in C-PCM": 24.5}, "energy_without_thermal_terms_by_ωB97M-V_kJ_per_mol": -51.0, "centre": "Si2", "centre's_charge": 0.55, "centre's_neighbours": [{"atoms": "Si2–F5", "group": "F, which leaves", "length_ang": 2.093, "bond_order": 0.23, "charge": -0.69, "hydrogen_bonds_accepted": 1}, {"atoms": "Si2–Si1", "group": "SiH₃", "length_ang": 2.34, "bond_order": 0.96, "charge": 0.38, "angle_from_the_leaving_atom": 80}, {"atoms": "Si2–Si3", "group": "SiH₃", "length_ang": 2.351, "bond_order": 0.96, "charge": 0.35, "angle_from_the_leaving_atom": 87}, {"atoms": "Si2–Si4", "group": "SiH₃", "length_ang": 2.343, "bond_order": 0.96, "charge": 0.38, "angle_from_the_leaving_atom": 79}, {"atoms": "Si2–O8", "group": "OH", "length_ang": 1.78, "bond_order": 0.56, "charge": -0.9, "hydrogen_bonds_accepted": 1, "angle_from_the_leaving_atom": 176}]}, {"point": "saddle 2", "what": "Between the two ends of its descents, Si2–F5 breaks.", "unstable_mode_per_cm": "81i", "that_mode_mostly_changes": ["Si2–F5"], "free_energy_at_25_C_kJ_per_mol": {"ωB97M-V": 33.2, "PBE0-D3(BJ)": 35.3, "r²SCAN-D4": 29.3, "LC-ωPBE-D3(BJ)": 33.8, "ωB97M-V in C-PCM": 37.1}, "energy_without_thermal_terms_by_ωB97M-V_kJ_per_mol": -38.3, "centre": "Si2", "centre's_charge": 0.62, "centre's_neighbours": [{"atoms": "Si2–F5", "group": "F, which leaves", "length_ang": 2.236, "bond_order": 0.15, "charge": -0.7, "hydrogen_bonds_accepted": 1}, {"atoms": "Si2–Si1", "group": "SiH₃", "length_ang": 2.383, "bond_order": 0.9, "charge": 0.27, "angle_from_the_leaving_atom": 179}, {"atoms": "Si2–Si3", "group": "SiH₃", "length_ang": 2.345, "bond_order": 0.94, "charge": 0.37, "angle_from_the_leaving_atom": 77}, {"atoms": "Si2–Si4", "group": "SiH₃", "length_ang": 2.348, "bond_order": 0.94, "charge": 0.35, "angle_from_the_leaving_atom": 77}, {"atoms": "Si2–O9", "group": "OH", "length_ang": 1.687, "bond_order": 0.71, "charge": -0.88, "hydrogen_bonds_accepted": 1, "angle_from_the_leaving_atom": 84}]}, {"point": "the products' complex", "molecules": "Si₄H₁₀O + F⁻ + NH₄⁺ + 3 H₂O", "free_energy_at_25_C_kJ_per_mol": {"ωB97M-V": 1.7, "PBE0-D3(BJ)": -7.4, "r²SCAN-D4": -10.4, "LC-ωPBE-D3(BJ)": -5.1, "ωB97M-V in C-PCM": 5.5}, "energy_without_thermal_terms_by_ωB97M-V_kJ_per_mol": -63.8, "centre": "Si2", "centre's_charge": 0.51, "centre's_neighbours": [{"atoms": "Si2–F5", "group": "F, which leaves", "length_ang": 3.599, "bond_order": 0, "charge": -0.69, "hydrogen_bonds_accepted": 3}, {"atoms": "Si2–Si1", "group": "SiH₃", "length_ang": 2.349, "bond_order": 0.97, "charge": 0.38}, {"atoms": "Si2–Si3", "group": "SiH₃", "length_ang": 2.357, "bond_order": 0.95, "charge": 0.34}, {"atoms": "Si2–Si4", "group": "SiH₃", "length_ang": 2.355, "bond_order": 0.95, "charge": 0.36}, {"atoms": "Si2–O8", "group": "OH", "length_ang": 1.668, "bond_order": 0.76, "charge": -0.91, "hydrogen_bonds_accepted": 1}]}], "barrier": {"at_25_C_kJ_per_mol": {"ωB97M-V": 33.2, "PBE0-D3(BJ)": 35.3, "r²SCAN-D4": 29.3, "LC-ωPBE-D3(BJ)": 33.8, "ωB97M-V in C-PCM": 37.1}, "range_over_the_methods_kJ_per_mol": 7.8, "that_range_as_percent_of_ωB97M-V's_barrier": 23, "by_ωB97M-V_it_runs": "from the separate reactants to saddle 2", "its_parts_by_ωB97M-V_kJ_per_mol": {"energy_in_a_vacuum": 2.1, "the_continuum": -40.3, "zero_point_energy": 12.4, "thermal_enthalpy": -3.3, "minus_T_times_entropy": 62.4}, "the_same_rise_by_the_structures'_B3LYP-D4_kJ_per_mol": 38.5}, "rates": [{"celsius": 25, "barrier_by_ωB97M-V_kJ_per_mol": 33.2, "log10_of_the_rate_per_second_with_1_mol_per_L_of_etchant": {"ωB97M-V": 7.0, "PBE0-D3(BJ)": 6.6, "r²SCAN-D4": 7.7, "LC-ωPBE-D3(BJ)": 6.9, "ωB97M-V in C-PCM": 6.3}, "log10_of_the_dilute_rate_constant_from_the_separate_reactants_by_ωB97M-V_L_per_mol_s": 7.0}, {"celsius": 80, "barrier_by_ωB97M-V_kJ_per_mol": 44.6, "log10_of_the_rate_per_second_with_1_mol_per_L_of_etchant": {"ωB97M-V": 6.3, "PBE0-D3(BJ)": 6.0, "r²SCAN-D4": 6.9, "LC-ωPBE-D3(BJ)": 6.2, "ωB97M-V in C-PCM": 5.7}}], "net_reaction": {"about": "That bond's reaction with the neutral reagent, between separate molecules in the continuum with no explicit water, each at 1 mol/L but for water, which is pure. Against eight measured equilibria, ωB97M-V's net reactions are 28 kJ/mol (109%) too favourable for the four in which HF replaces a borate's OH, and 6 (47%) off on average for the rest. Against the NBS tables (Wagman et al., J. Phys. Chem. Ref. Data 11, Suppl. 2, 1982), ωB97M-V in SMD hydrates a lone HF 14 kJ/mol (43%) too weakly, and a water 4 kJ/mol (16%) too strongly, which by itself makes the side with HF too high.", "smiles": "F[Si]([SiH3])([SiH3])[SiH3] + O >> F + O[Si]([SiH3])([SiH3])[SiH3]", "free_energy_at_25_C_kJ_per_mol": {"ωB97M-V": 31.5, "PBE0-D3(BJ)": 28.7, "r²SCAN-D4": 32.1, "LC-ωPBE-D3(BJ)": 29.7, "CCSD(T)": 30.8, "ωB97M-V in C-PCM": 28.6}, "energy_without_thermal_terms_by_ωB97M-V_kJ_per_mol": 39.8}, "starts_in_the_search": 10692, "series": ["Si–F, with H or SiH₃ on the centre, in which what changes is the number of SiH₃ groups on the centre", "Si(SiH₃)₃–F with each etchant"], "structures_ang": {"the separate cluster": ["F -0.665 1.652 -1.387", "Si -0.177 0.442 -0.370", "Si -0.262 -1.583 -1.567", "Si 2.020 0.928 0.317", "Si -1.659 0.408 1.457", "H 0.639 -1.534 -2.748", "H 0.185 -2.668 -0.656", "H -1.647 -1.870 -2.024", "H 2.937 0.975 -0.852", "H 2.462 -0.149 1.241", "H 2.073 2.232 1.028", "H -1.228 -0.676 2.378", "H -1.630 1.705 2.182", "H -3.047 0.138 1.001"], "the reactants' complex": ["Si -1.303 0.023 -2.276", "Si 0.961 0.543 -1.893", "Si 1.328 2.531 -0.697", "Si 2.270 -1.304 -1.260", "F 1.528 0.904 -3.435", "O -1.083 -2.443 0.904", "N 1.936 0.173 2.550", "O 0.132 -0.025 0.541", "O -2.159 1.238 1.430", "O -3.496 -1.153 1.145", "H -1.602 0.165 -3.729", "H -1.615 -1.373 -1.878", "H -2.207 0.937 -1.532", "H 2.328 2.336 0.384", "H 0.068 3.032 -0.090", "H 1.847 3.590 -1.608", "H 3.221 -1.645 -2.354", "H 1.423 -2.497 -1.004", "H 3.065 -1.022 -0.038", "H -0.568 -1.612 0.735", "H -0.987 -2.963 0.093", "H 2.872 0.369 2.188", "H 1.708 0.929 3.200", "H 2.009 -0.682 3.107", "H 0.814 0.053 1.290", "H -0.645 0.501 0.850", "H -2.459 1.863 0.753", "H -2.731 0.439 1.312", "H -3.975 -1.203 0.303", "H -2.682 -1.702 1.009"], "saddle 1": ["Si -2.166 -0.534 -1.503", "Si -0.235 0.786 -1.738", "Si -0.208 2.860 -0.633", "Si 1.766 -0.216 -2.444", "F -0.670 1.442 -3.301", "O -1.342 0.365 2.320", "N 2.406 0.771 1.298", "O 0.298 0.040 0.157", "O 0.303 -2.689 0.615", "O -1.679 -2.349 2.487", "H -2.945 -0.138 -0.297", "H -3.074 -0.414 -2.678", "H -1.831 -1.977 -1.350", "H -0.408 4.000 -1.571", "H 1.074 3.098 0.085", "H -1.293 2.930 0.386", "H 2.014 -0.087 -3.908", "H 1.770 -1.670 -2.117", "H 2.936 0.384 -1.743", "H -2.150 0.820 2.042", "H -0.777 0.327 1.505", "H 2.192 1.318 2.137", "H 2.961 -0.039 1.588", "H 2.992 1.348 0.689", "H 1.317 0.397 0.692", "H -0.416 -2.672 1.294", "H 0.316 -0.946 0.236", "H -0.083 -3.152 -0.144", "H -1.620 -1.360 2.513", "H -1.449 -2.642 3.381"], "intermediate 1": ["Si -0.485 1.159 1.644", "Si -0.477 -1.047 0.865", "Si 0.301 -1.609 -1.282", "Si -2.097 -2.493 1.743", "F -2.205 -0.329 -0.072", "O 2.574 1.941 -0.370", "N -1.994 1.479 -1.972", "O 0.973 -1.567 1.757", "O 0.746 1.927 -2.401", "O 3.233 -0.259 1.103", "H -0.572 2.151 0.539", "H -1.678 1.376 2.512", "H 0.709 1.516 2.462", "H -0.567 -1.186 -2.414", "H 1.665 -1.064 -1.533", "H 0.432 -3.095 -1.368", "H -3.110 -1.751 2.545", "H -2.832 -3.212 0.664", "H -1.525 -3.541 2.642", "H 2.368 2.640 0.268", "H 2.787 1.144 0.181", "H -2.124 0.750 -1.213", "H -0.971 1.652 -2.122", "H -2.451 2.355 -1.696", "H -2.415 1.150 -2.847", "H 1.149 -2.520 1.758", "H 1.384 1.878 -1.645", "H 1.096 1.311 -3.063", "H 3.669 0.002 1.928", "H 2.419 -0.757 1.386"], "saddle 2": ["Si -1.725 -0.790 -2.865", "Si -0.318 -1.097 -0.965", "Si 0.694 -3.173 -1.368", "Si -1.865 -1.086 0.801", "F 0.976 -1.379 0.836", "O -0.686 2.629 -0.715", "N -0.225 2.611 2.053", "O 1.577 0.506 2.389", "O 0.620 0.284 -1.208", "O 2.889 1.196 0.092", "H -2.510 0.484 -2.834", "H -2.737 -1.888 -2.955", "H -1.005 -0.789 -4.176", "H 2.172 -3.017 -1.483", "H 0.420 -4.156 -0.284", "H 0.235 -3.809 -2.640", "H -1.824 -2.347 1.591", "H -3.277 -0.928 0.336", "H -1.607 0.042 1.738", "H -0.442 2.645 1.025", "H -1.614 2.505 -0.964", "H 0.442 1.823 2.245", "H -1.092 2.459 2.578", "H 0.193 3.499 2.348", "H 1.904 0.180 3.240", "H 1.311 -0.304 1.840", "H 1.430 0.430 -0.664", "H -0.237 1.785 -0.972", "H 2.618 1.021 1.023", "H 3.686 0.662 -0.042"], "the products' complex": ["Si 0.581 -3.366 1.471", "Si 1.048 -1.653 -0.066", "Si 2.874 -0.392 0.727", "Si 1.633 -2.596 -2.144", "F -0.179 1.357 -1.610", "O 0.617 2.865 0.378", "N -2.665 2.223 -1.467", "O -0.326 -0.715 -0.189", "O -3.247 2.025 1.289", "O -0.787 1.051 1.950", "H -0.544 -4.220 1.000", "H 0.214 -2.802 2.799", "H 1.785 -4.223 1.638", "H 3.177 0.744 -0.185", "H 4.082 -1.258 0.808", "H 2.603 0.162 2.080", "H 2.840 -3.452 -1.987", "H 1.938 -1.537 -3.144", "H 0.528 -3.436 -2.682", "H 1.584 2.854 0.434", "H 0.393 2.323 -0.425", "H -2.734 3.199 -1.773", "H -2.953 2.151 -0.461", "H -1.664 1.881 -1.572", "H -3.292 1.653 -2.044", "H -0.272 0.096 -0.797", "H -2.384 1.641 1.600", "H -3.918 1.366 1.524", "H -0.232 1.752 1.534", "H -0.701 0.310 1.312"]}, "run_times": ["search by a learned potential (OrbMol-v2) plus a model of solvation (30 atoms): 1,033 s on 32 vCPUs (AMD EPYC).", "convergence of saddles, with the descents to their ends, by B3LYP-D4 in C-PCM water, in PySCF, 4 runs (30 atoms): 874 to 1,033 s each on 8 vCPUs (AMD EPYC, Intel Xeon).", "relaxation of the lowest candidates by B3LYP-D4 in C-PCM water, in PySCF, 3 runs (30 atoms): 408 to 530 s each on 8 vCPUs (AMD EPYC, Intel Xeon).", "vibrations by B3LYP-D4 in C-PCM water, in PySCF, 5 runs (30 atoms): 674 to 749 s each on 32 vCPUs (AMD EPYC, Intel Xeon).", "search by a learned potential (OrbMol-v2) plus a model of solvation, 3 runs (14 to 16 atoms): 19 to 433 s each on 16 vCPUs (AMD EPYC).", "relaxation of the lowest candidates by B3LYP-D4 in C-PCM water, in PySCF, 5 runs (2 to 16 atoms): 12 to 155 s each on 4 vCPUs (AMD EPYC).", "vibrations by B3LYP-D4 in C-PCM water, in PySCF, 2 runs (14 to 15 atoms): 125 to 146 s each on 16 vCPUs (AMD EPYC).", "vibrations by B3LYP-D4 in C-PCM water, in PySCF, 3 runs (2 to 16 atoms): 7 to 267 s each on 4 vCPUs (AMD EPYC).", "search by a learned potential (OrbMol-v2) plus a model of solvation, 2 runs (2 to 3 atoms): 10 to 11 s each on 4 vCPUs (AMD EPYC).", "def2-TZVPD single points in PySCF, in four functionals in SMD water, and in ωB97M-V also in C-PCM and a vacuum, 10 runs (2 to 30 atoms): 11 to 1,064 s each on 4 vCPUs (AMD EPYC, Intel Xeon)."]}